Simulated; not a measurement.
{"formula": "BaSr2LaRh", "space_group": "P4/mmm", "property": "relaxed structure and formation energy", "method": {"name": "r²SCAN", "program": "dft", "known_error": "On alloys and other crystals with few anions or none in our tests, it missed measured formation enthalpies by 0.05 eV per atom and volumes by 1.5% on average. Its competing phases and elements may have used any of our builds. Put on one zero, their energies agreed within 0.13 meV per atom in nine of ten, but about one magnetic run in fifty ended in another state."}, "notes": ["A learned potential took the relaxation's first steps, and DFT finished it. No distortion of lower symmetry was looked for, except any that an order of spins or orbitals brings, so the crystal may be unstable against one.", "The hull is built from a list of measured and predicted phases of these elements, in the same method. Most of those were relaxed by a learned potential and then loosely by DFT, which in a few left the potential's cell as it was.", "In our tests the cohesive energies of 22 transition metals missed by 0.4 eV per atom on average, and a compound carries its elements' errors in proportion.", "The states at the Fermi level are averaged over about 0.1 eV.", "Our list of phases has no other structure of this formula, so none was compared."], "caution": "Some of these results are doubtful; see the notes after them.", "values": {"formation_energy_eV_per_atom": -0.222, "energy_above_hull_meV_per_atom": 109, "cohesive_energy_eV_per_atom": 3.22, "band_gap_eV": 0.0, "states_at_fermi_level_per_eV_per_atom": 0.82, "unenhanced_sommerfeld_coefficient_mJ_per_K2_per_mol_of_atoms": 1.93, "density_g_per_cm3": 4.31, "volume_Å3_per_atom": 42.69, "magnetic_order": "ferromagnetic", "kind_of_order_is_decided_in_this_method": true, "net_moment_μB_per_formula_unit": 0.18, "dimensions_of_bonding": 3, "is_polar": false, "nearest_neighbours_Å": {"La–Rh": 2.73, "Sr–Rh": 3.13, "Ba–Sr": 4.15}, "neighbours": {"Ba": "8 Sr at 4.15 Å and 4 La at 4.42 Å [cuboctahedron]", "Sr": "2 Rh at 3.13 Å (180° apart), 4 Ba at 4.15 Å and 4 La at 4.15 Å", "La": "2 Rh at 2.73 Å (180° apart), 8 Sr at 4.15 Å and 4 Ba at 4.42 Å", "Rh": "2 La at 2.73 Å (180° apart) and 4 Sr at 3.13 Å"}, "lowest_mixture_of_other_formulas": [{"formula": "LaRh", "space_group": "P6_3/mmc", "share_of_atoms": 0.4, "formation_energy_eV_per_atom": -0.812, "structure_is_from": "Alexandria"}, {"formula": "BaSr17", "space_group": "C2/m", "share_of_atoms": 0.395, "formation_energy_eV_per_atom": -0.006, "structure_is_by_analogy": true}, {"formula": "Ba13Sr2", "space_group": "P-1", "share_of_atoms": 0.205, "formation_energy_eV_per_atom": -0.022, "structure_is_from": "Alexandria"}], "energy_above_that_mixture_meV_per_atom": 109}, "structure": {"cell": {"a": 6.257, "c": 5.452}, "sites": [["Ba", "1a", 0, 0, 0], ["Sr", "2e", 0, 0.5, 0.5], ["La", "1c", 0.5, 0.5, 0], ["Rh", "1d", 0.5, 0.5, 0.5]], "relaxed_in": "r²SCAN", "before_relaxation": {"source": "a calculated one from the Alexandria database", "space_group": "P4/mmm", "cell": {"a": 6.213, "c": 5.504}, "sites": [["Ba", "1a", 0, 0, 0], ["Sr", "2e", 0, 0.5, 0.5], ["La", "1c", 0.5, 0.5, 0], ["Rh", "1d", 0.5, 0.5, 0.5]]}}, "notes_on_the_results": {"notes": ["The formation energy is relative to bcc Ba, fcc Sr (ferromagnetic in r²SCAN, unlike the real metal; the moments lower that metal by about 8 meV per Sr atom), double hcp La and fcc Rh.", "DFT often gives a metal weak moments that the real one lacks, so this one's may not be real."]}, "run_times": {"relaxation_and_ground_state": ["The learned potential PET-MAD, first guess at the structure, which DFT may not use (5 atoms): 12 s on 4 vCPUs (AMD EPYC).", "r²SCAN single point, 9 runs: from 6 s (5 atoms, 144 k-points, light settings) to 74 s (10 atoms, 80 k-points, spin-polarised, light settings) on 4 vCPUs, summing to 6.4 min.", "r²SCAN relaxation, 3 runs (5 atoms): from 12 s (180 k-points, 5 steps) to 72 s (180 k-points, spin-polarised, 9 steps) on 4 vCPUs, summing to 2.0 min.", "r²SCAN relaxation (5 atoms, 384 k-points, spin-polarised, 5 steps): 17 s on 16 vCPUs (AMD EPYC).", "r²SCAN single point with band energies (5 atoms, 384 k-points, bands at 123 k-points, spin-polarised): 23 s on 16 vCPUs (Intel Xeon).", "Together these used 45 vCPU-minutes."]}}